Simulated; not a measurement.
{"material": "amorphous Al₅₀Si₅₀ oxynitride with 28% N", "family": "silicate glasses and oxynitrides", "design": {"base": "Si", "second": "Al", "second_percent": 50, "third": null, "third_percent": 0, "fourth": null, "fourth_percent": 0, "nitrogen": 28}, "nominal_atomic_percent": {"Al": 19.72, "N": 16.96, "O": 43.6, "Si": 19.72}, "method": "One cell of this glass, which learned potentials quenched from the melt and DFT then relaxed. One cell's values scatter about the glass's. Springs kept the hot anions from pairing. So fast a quench leaves more disorder than a real glass has, and the composition may really crystallise or unmix. VASP then calculated the cells in r²SCAN+rVV10 at one k-point, without spin. A cell counts as relaxed if no force is over 0.15 eV/Å. A learned potential proposes how the ions follow a strain or a field, and directions in which it slides are pinned. That can leave one cell's modulus a fifth too high. The moduli are Voigt's averages, an upper bound. Neighbours are counted within 1.32 times the cation's usual distance to its three nearest anions, and their means are over the cations. The mean bond length averages each kind of bond's median. The formation energy is from the elements' crystals and molecules, whose runs had their own cutoff and k-meshes, with no correction. The electrons' responses are plain r²SCAN's. The spectrum is of independent electrons on a finer mesh, with the empty bands raised by HSE06's shift. Tauc's line is fitted where α is 30,000 to 200,000 per cm, and no gap is given where it ends well below the cells' lowest transitions. The index is at 633 nm, from ε∞ in a finite field, with that spectrum's dispersion.", "check_against_measurements": {"summary": "Against measurements on dense films and bulk glasses of oxides and oxynitrides, this method's mean error, and its root-mean-square error in a change, were: density 1% low and 5% (45 cases); Young's modulus 18% low and 21% (29 cases); index 1% high and 3% (34 cases); dielectric constant κ 3% low and 37% (76 cases); Tauc gap 13% low and 23% (31 cases, and 1 with no value). Over amorphous materials of all sorts, they were 1% high and 2% for 50 bond lengths, and 1% high and 13% for 53 coordination numbers. No formation energy or thermal conductivity was compared.", "properties": {"density": {"bar": "met", "least_change_taken_as_resolved": "12%"}, "Young's modulus": {"bar": "missed, with an error in a change of 21% (23% among films), against a bar of 11% and 64% for predicting no change", "least_change_taken_as_resolved": "26%"}, "refractive index": {"bar": "missed, with an error in a change of 4.1% among films, against a bar of 3.5% and 19% for predicting no change", "least_change_taken_as_resolved": "7%"}, "dielectric constant κ": {"bar": "missed, with an error in a change of 37% (45% among films), against a bar of 15% and 90% for predicting no change", "least_change_taken_as_resolved": "45%"}, "Tauc gap": {"bar": "missed, with an error in a change of 23%, against a bar of 9% and 39% for predicting no change", "least_change_taken_as_resolved": "26%"}, "mean bond length": {"bar": "missed, with an error in a change of 2.7% among films, against a bar of 2% and 22% for predicting no change", "least_change_taken_as_resolved": "4%"}, "mean coordination number": {"bar": "missed, with an error in a change of 13% (15% among films), against a bar of 10% and 69% for predicting no change", "least_change_taken_as_resolved": "17%"}}}, "atoms_in_the_cell": {"Al": 20, "N": 16, "O": 44, "Si": 19}, "density_g_per_cm3": 2.875, "youngs_modulus_gpa": 135.63, "mean_coordination": 4.205, "mean_bond_length_angstrom": 1.751, "formation_energy_ev_per_atom": -2.516, "bulk_modulus_gpa": 89.428, "shear_modulus_gpa": 54.372, "failures": [], "structure_from_the_learned_potential": {"cubic_cell_side_angstrom": 10.519, "positions_angstrom": {"Al": [[3.963, 7.216, 2.958], [2.832, 2.996, 9.226], [4.61, 4.076, 6.547], [8.902, 7.603, 8.171], [7.718, 1.924, 9.676], [2.534, 1.488, 1.35], [10.057, 3.309, 9.201], [5.241, 1.611, 7.579], [2.192, 7.118, 0.302], [4.638, 0.058, 3.361], [0.939, 3.42, 3.313], [8.027, 5.013, 9.581], [2.433, 10.379, 9.133], [5.505, 3.329, 10.253], [7.195, 2.948, 2.588], [3.88, 2.888, 3.897], [5.478, 4.969, 3.488], [8.856, 8.858, 5.228], [10.384, 5.999, 5.58], [9.303, 3.082, 5.75]], "N": [[1.78, 9.241, 0.055], [1.749, 5.486, 1.112], [9.787, 5.884, 2.225], [8.249, 7.782, 2.182], [3.591, 7.782, 1.3], [1.153, 3.023, 8.508], [9.896, 7.475, 4.605], [0.033, 3.418, 1.738], [2.635, 3.051, 2.544], [3.725, 0.182, 1.825], [2.831, 7.08, 4.489], [6.698, 0.649, 6.685], [7.951, 2.372, 4.649], [3.785, 3.733, 0.125], [0.785, 0.797, 1.63], [3.797, 4.41, 4.944]], "O": [[5.543, 6.633, 4.009], [9.899, 4.889, 10.103], [10.408, 2.364, 4.313], [10.374, 6.937, 7.409], [1.7, 5.678, 6.494], [7.524, 5.761, 0.534], [2.555, 9.728, 5.271], [6.682, 8.932, 0.296], [5.239, 7.138, 9.274], [5.582, 2.67, 5.985], [3.736, 1.225, 4.535], [4.702, 8.274, 6.025], [5.276, 5.598, 7.028], [4.008, 3.095, 7.874], [7.256, 4.875, 2.901], [7.179, 8.504, 5.044], [5.931, 1.941, 9.187], [6.161, 4.675, 9.307], [4.854, 8.847, 3.575], [4.22, 9.532, 9.825], [3.823, 0.503, 7.265], [8.103, 0.369, 8.976], [8.712, 1.621, 2.351], [8.966, 7.866, 9.861], [1.115, 4.895, 4.309], [8.327, 3.44, 8.786], [9.286, 10.366, 4.435], [2.747, 1.364, 10.034], [4.135, 5.392, 2.367], [9.473, 1.992, 10.338], [5.501, 3.193, 3.214], [9.828, 1.952, 6.964], [8.68, 9.056, 7.087], [1.813, 1.773, 6.089], [1.9, 6.569, 9.18], [7.639, 6.294, 8.239], [6.914, 2.802, 0.785], [0.503, 8.429, 2.204], [6.149, 0.738, 3.918], [2.346, 8.067, 7.138], [1.15, 0.242, 8.034], [9.355, 9.815, 0.823], [9.363, 4.728, 6.009], [6.385, 9.081, 8.224]], "Si": [[2.944, 0.649, 5.889], [8.088, 6.037, 1.981], [5.979, 6.003, 8.394], [10.056, 1.891, 1.315], [9.147, 1.336, 3.945], [5.642, 8.682, 9.581], [8.271, 8.584, 0.63], [7.513, 10.147, 7.704], [9.868, 7.478, 2.903], [3.07, 4.446, 1.465], [5.718, 8.08, 4.771], [0.454, 9.707, 1.147], [2.493, 5.507, 4.993], [3.411, 9.365, 0.853], [3.095, 8.255, 5.699], [0.842, 1.726, 7.44], [6.608, 1.522, 5.276], [0.136, 4.968, 1.101], [1.481, 6.825, 7.695]]}}, "structure_relaxed_by_dft": {"cubic_cell_side_angstrom": 10.495, "positions_angstrom": {"Al": [[3.974, 7.194, 2.949], [2.819, 2.987, 9.199], [4.591, 4.064, 6.531], [8.875, 7.599, 8.169], [7.698, 1.915, 9.657], [2.533, 1.487, 1.346], [10.033, 3.306, 9.182], [5.228, 1.605, 7.56], [2.206, 7.112, 0.301], [4.65, 0.053, 3.347], [0.937, 3.414, 3.305], [8.004, 5.002, 9.556], [2.459, 10.351, 9.094], [5.491, 3.318, 10.23], [7.178, 2.923, 2.585], [3.869, 2.874, 3.89], [5.488, 4.953, 3.479], [8.85, 8.838, 5.233], [10.352, 5.986, 5.574], [9.276, 3.074, 5.745]], "N": [[1.781, 9.218, 0.054], [1.751, 5.491, 1.123], [9.761, 5.877, 2.22], [8.219, 7.773, 2.191], [3.621, 7.762, 1.289], [1.145, 3.027, 8.469], [9.889, 7.464, 4.608], [0.044, 3.411, 1.719], [2.63, 3.043, 2.531], [3.728, 0.185, 1.821], [2.821, 7.063, 4.468], [6.684, 0.647, 6.67], [7.931, 2.38, 4.63], [3.771, 3.735, 0.116], [0.788, 0.792, 1.64], [3.763, 4.387, 4.938]], "O": [[5.537, 6.608, 4.013], [9.868, 4.889, 10.078], [10.382, 2.364, 4.299], [10.338, 6.924, 7.416], [1.677, 5.673, 6.474], [7.493, 5.743, 0.533], [2.536, 9.704, 5.238], [6.648, 8.92, 0.303], [5.212, 7.121, 9.254], [5.568, 2.668, 5.972], [3.754, 1.214, 4.53], [4.686, 8.263, 6.02], [5.252, 5.592, 7.001], [3.995, 3.078, 7.853], [7.249, 4.856, 2.897], [7.178, 8.464, 5.06], [5.917, 1.931, 9.165], [6.142, 4.661, 9.276], [4.857, 8.824, 3.573], [4.202, 9.524, 9.78], [3.812, 0.484, 7.255], [8.086, 0.358, 8.973], [8.689, 1.619, 2.34], [8.933, 7.857, 9.858], [1.094, 4.891, 4.292], [8.305, 3.43, 8.758], [9.254, 10.34, 4.422], [2.737, 1.363, 10.01], [4.142, 5.376, 2.363], [9.455, 1.988, 10.31], [5.49, 3.179, 3.215], [9.796, 1.921, 6.936], [8.677, 9.044, 7.081], [1.81, 1.771, 6.063], [1.907, 6.55, 9.165], [7.617, 6.291, 8.22], [6.9, 2.795, 0.786], [0.499, 8.41, 2.199], [6.158, 0.729, 3.901], [2.332, 8.053, 7.12], [1.161, 0.232, 8.005], [9.331, 9.808, 0.833], [9.32, 4.722, 6.005], [6.385, 9.045, 8.202]], "Si": [[2.938, 0.64, 5.87], [8.063, 6.03, 1.976], [5.957, 5.992, 8.368], [10.038, 1.882, 1.309], [9.121, 1.333, 3.932], [5.621, 8.665, 9.554], [8.238, 8.581, 0.649], [7.503, 10.126, 7.688], [9.845, 7.466, 2.912], [3.067, 4.444, 1.46], [5.714, 8.055, 4.774], [0.459, 9.684, 1.14], [2.477, 5.494, 4.975], [3.414, 9.345, 0.856], [3.078, 8.234, 5.678], [0.837, 1.716, 7.417], [6.597, 1.522, 5.263], [0.138, 4.967, 1.099], [1.465, 6.814, 7.686]]}}, "run_times": ["melt and quench on the learned potential PET-MAD-S 1.6 (with VASP's single points, to correct its pressure), 6 runs (99 to 101 atoms): 4,820 to 10,367 s each on 4 vCPUs (AMD EPYC, Intel Xeon).", "r²SCAN+rVV10 relaxation in VASP, 6 runs (99 to 101 atoms): 180 to 293 s each on 16 vCPUs (AMD EPYC, Intel Xeon).", "r²SCAN response to a field in VASP, 4 runs (99 to 101 atoms): 464 to 1,090 s each on 16 vCPUs (AMD EPYC, Intel Xeon).", "r²SCAN+rVV10 force constants in VASP, 4 runs (99 to 101 atoms): 348 to 818 s each on 16 vCPUs (AMD EPYC, Intel Xeon).", "r²SCAN+rVV10 elastic constants in VASP, 6 runs (99 to 101 atoms): 590 to 1,012 s each on 16 vCPUs (AMD EPYC, Intel Xeon).", "HSE06 levels in VASP, 4 runs (99 to 101 atoms): 73 to 134 s each on 16 vCPUs (AMD EPYC, Intel Xeon).", "r²SCAN optical spectrum in VASP, 4 runs (99 to 101 atoms): 412 to 694 s each on 16 vCPUs (AMD EPYC)."]}